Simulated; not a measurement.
{"formula": "Ca2PtAu2", "space_group": "C2/m", "property": "plasma frequency and Fermi velocity", "method": {"name": "r²SCAN", "program": "The DFT code and BoltzTraP2 26.3.1", "known_error": "In our tests on 28 metals, its plasma frequencies missed the measured ones by 13% in the median and were mostly too high, most of all in the magnets Fe and FeSn, at 1.7 and 2.6 times the measured."}, "notes": ["BoltzTraP2 interpolated the bands from 5931 irreducible k-points. The sums over the Fermi surface are at 300 K, without spin–orbit coupling. The plasma frequency is Drude's, unscreened. All electrons are taken to have one mean free path λ, which isn't calculated. Correlations that make electrons heavier are left out."], "structure": {"cell": {"a": 10.673, "b": 4.175, "c": 11.197, "beta": 113.24}, "sites": [["Ca", "4i", 0.0083, 0, 0.3396], ["Ca", "4i", 0.1917, 0, 0.1218], ["Pt", "4i", 0.298, 0, 0.6841], ["Au", "4i", 0.3589, 0, 0.4448], ["Au", "4i", 0.4631, 0, 0.1071]], "relaxed_in": "r²SCAN", "starting_structure": "a calculated one from the Alexandria database"}, "values": {"plasma_frequency_eV": 3.71, "rms_fermi_velocity_1e5_m_per_s": 6.66, "resistivity_times_mean_free_path_1e-16_ohm_m2": 25.1, "lowest_plasma_frequency_eV": 3.17, "highest_plasma_frequency_eV": 4.4, "resistivity_times_mean_free_path_along_best_axis_1e-16_ohm_m2": 18.8, "resistivity_times_mean_free_path_along_worst_axis_1e-16_ohm_m2": 36.1}, "ground_state": {"method": "r²SCAN", "program": "dft", "energy_above_hull_meV_per_atom": 68, "magnetic_order": "none"}, "notes_on_the_results": {"notes": ["The plasma frequency is 4.40 eV at 15° from the normal to the ab plane, 3.45 along b and 3.17 at 15° from a, with a root mean square of 3.71. On their own k-mesh, these sums have 0.27 states per eV and atom at the Fermi level.", "The resistivity times λ is 18.8 × 10⁻¹⁶ Ω m² at 19° from the normal to the ab plane, 25.9 along b and 36.1 at 19° from a, with a harmonic mean of 25.1."]}, "run_times": {"this_property": ["r²SCAN single point with band energies, 15 runs (10 atoms, 200 k-points): from 19 s (bands at 320 k-points) to 34 s (bands at 111 k-points) on 16 vCPUs, summing to 6.8 min.", "BoltzTraP2, band interpolation and Boltzmann transport, 4 runs (10 atoms, 5 bands): from 5 s (111 irreducible k-points) to 17 s (2,017 irreducible k-points) on 4 vCPUs (Intel Xeon), summing to 33 s.", "BoltzTraP2, band interpolation and Boltzmann transport (10 atoms, 5 bands, 5,931 irreducible k-points): 86 s on 32 vCPUs (AMD EPYC).", "Together these used 2.6 vCPU-hours."]}}